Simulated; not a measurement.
{"formula": "Sr2ZnNi2(PO4)4", "space_group": "P1", "property": "band gap", "method": {"name": "HSE06, without phonons or spin–orbit coupling", "program": "dft", "known_error": "In our tests on 44 magnetic insulators of 3d metals, HSE06 missed the measured gap, mostly an edge of absorption, by 0.7 eV on average, and was usually too wide."}, "notes": ["The least direct gap is taken within one spin.", "HSE06 can hold up moments and open a false gap in a compound that is really a metal, as many with one d electron or a mixed valence are.", "Coordinates of k are in the reciprocal axes of the conventional cell.", "The remaining notes are on the crystal's structure and ground state.", "r²SCAN+U can choose the wrong magnetic order, or give one to a crystal that really has none."], "caution": "The crystal's structure or ground state is in some doubt; see the notes after the results.", "structure": {"cell": {"a": 5.432, "b": 6.932, "c": 9.017, "alpha": 110.42, "beta": 101.4, "gamma": 99.3}, "sites": [["Sr", "1a", 0, 0, 0], ["Sr", "1a", 0.5218, 0.4134, 0.8957], ["Zn", "1a", 0.7513, 0.6895, 0.5511], ["Ni", "1a", 0.1102, 0.3541, 0.3917], ["Ni", "1a", 0.4034, 0.0619, 0.5004], ["P", "1a", 0.1761, 0.6293, 0.1868], ["P", "1a", 0.3444, 0.7808, 0.7078], ["P", "1a", 0.6059, 0.2302, 0.2466], ["P", "1a", 0.9134, 0.1874, 0.6429], ["O", "1a", 0.0343, 0.2138, 0.8176], ["O", "1a", 0.0662, 0.7315, 0.7227], ["O", "1a", 0.1125, 0.4066, 0.1944], ["O", "1a", 0.1437, 0.2605, 0.5744], ["O", "1a", 0.1705, 0.7919, 0.3567], ["O", "1a", 0.3673, 0.6122, 0.5391], ["O", "1a", 0.3787, 0.1557, 0.3101], ["O", "1a", 0.4285, 0.6672, 0.1446], ["O", "1a", 0.4163, 0.0004, 0.7032], ["O", "1a", 0.5009, 0.195, 0.069], ["O", "1a", 0.5424, 0.7583, 0.8413], ["O", "1a", 0.7113, 0.3183, 0.6373], ["O", "1a", 0.7627, 0.957, 0.5241], ["O", "1a", 0.765, 0.4581, 0.365], ["O", "1a", 0.8298, 0.1129, 0.2611], ["O", "1a", 0.9599, 0.6588, 0.0655]], "relaxed_in": "r²SCAN+U (U = 2.4 eV on Ni)", "starting_structure": "a calculated one from the Materials Project"}, "values": {"band_gap_eV": 1.39, "gap_type": "indirect", "valence_top_at": "zone-boundary point k = (0, 0.5, 0)", "conduction_bottom_at": "zone-boundary point k = (0.5, 0, 0)", "least_direct_gap_eV": 1.45, "least_direct_gap_at": "zone-boundary point k = (0, 0.5, 0)", "sizes_of_the_largest_moments_within_atomic_spheres_μB": {"Ni": 1.8, "O": 0.42}}, "ground_state": {"method": "r²SCAN+U", "program": "dft", "energy_above_hull_meV_per_atom": 92, "band_gap_eV": 0.27, "magnetic_order": "ferrimagnetic", "kind_of_order_is_decided_in_this_method": false}, "notes_on_the_results": {"notes": ["Both edges belong to the minority spin.", "The remaining notes are on the crystal's structure and ground state.", "Started from a learned potential's guess instead, DFT relaxes the crystal into another form, with space group P1 and 12.15 Å³ per atom, which is 6 meV per atom lower, and which the energy above the hull doesn't count.", "The magnetic order is undecided, since the lowest states are too close to rank with confidence."]}, "run_times": {"this_property": ["HSE06 single point with band energies, 2 runs (25 atoms, 36 k-points, spin-polarised): 2.2 min (bands at 7 k-points) and 2.2 min (bands at 6 k-points) on 16 vCPUs (AMD EPYC)."]}}